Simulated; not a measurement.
{"formula": "ZrOTe", "space_group": "P4/nmm", "property": "point defect", "of": {"defect": "N on O's site"}, "method": {"name": "r²SCAN+rVV10 supercell at one k-point, searched from several starting structures in PBEsol, relaxed in VASP, given its energies by single points in our DFT code, corrected for its size, and set against HSE06's band edges", "program": "VASP 6.6.1 for the supercells' structures, with our DFT code for their energies, our DFT code for the band edges and the permittivity, and pydefect 0.10.1 for the correction", "known_error": "Twenty-four acceptors' levels were 0.26 eV from measured ones on average, and mostly too deep; formation energies were 0.5 eV off for Schottky and Frenkel pairs, nearly all in halides, and a like calculation of neutral oxygen vacancies was 0.8 eV off. All those tests but the oxygen vacancies' had VASP's energies for the supercells, and not our DFT code's. The cells weren't relaxed again in our DFT code, which would usually change the energies only slightly."}, "notes": ["Charges from +1 to −1 were calculated, in a supercell of 48 atoms whose images lie 10.3 Å apart. There, at one mean-value k-point, away from Γ, VASP relaxed eight defect structures with PBEsol, and then, with r²SCAN+rVV10, the best at each charge that the defect held. A relaxation stops, often at its first step in the second functional, once it is predicted to gain under 4 meV more in the first or 8 meV in the second, and that gain is counted. One that runs out of steps may have up to 50 meV left. The size correction (after Kumagai and Oba) uses a static permittivity of 11 to 24 by axis.", "Only the nearest neighbours are listed, so longer bonds may be left out.", "The remaining notes are on the crystal's structure and ground state.", "With spin–orbit coupling a gap in r²SCAN+rVV10 is usually too narrow, so it needn't be nearer the real one than the gap without."], "caution": "The crystal's structure or ground state is in some doubt; see the notes after the results.", "values": {"host_band_gap_eV": 1.29, "stable_charges": [0, -1], "transition_levels": [{"charges": "0/-1", "above_valence_band_eV": 0.02, "below_conduction_band_eV": 1.27, "kind": "shallow acceptor"}], "formation_energy_with_fermi_level_at_valence_band_top_eV": {"0": 0.54, "-1": 0.55}, "formation_energy_with_fermi_level_in_mid_gap_eV": -0.09, "growth_for_these_energies": {"favours_the_defect": "most", "chemical_potentials_from_elements_at_0_K_eV": {"N": -1.33, "O": -4.27}, "in_equilibrium_with": ["the phases into which the crystal would decompose, in its place", "solid ZrO₂ from the Materials Project", "solid ZrTe₂ from the Materials Project", "solid ZrTe₃ from the Materials Project", "solid Zr₂N₂Te (structure by analogy)"]}}, "structure": {"origin_choice": 2, "cell": {"a": 3.646, "c": 8.987}, "sites": [["Zr", "2c", 0.25, 0.25, 0.1334], ["O", "2a", 0.75, 0.25, 0], ["Te", "2c", 0.25, 0.25, 0.6818]], "relaxed_in": "r²SCAN+rVV10", "starting_structure": "a calculated one from the Alexandria database"}, "ground_state": {"method": "r²SCAN+rVV10", "program": "our DFT code", "energy_above_hull_meV_per_atom": 21, "magnetic_order": "none"}, "notes_on_the_results": {"notes": ["Aligned by the mean electrostatic potential, HSE06's valence-band top lies 0.21 eV below r²SCAN+rVV10's, and its conduction-band bottom 0.25 eV above r²SCAN+rVV10's, whose gap is 0.84 eV with the supercell's settings. These values leave out spin–orbit coupling, which narrows the ground state's gap by 0.23 eV. Unless it is said below, a deep level stays put while those edges move, so its depth changes by that edge's shift.", "The formation energies and levels are from single points in our DFT code with r²SCAN+rVV10, at the same k-point, on the structures that VASP relaxed: the perfect cell's and the defect's at a charge of −1. The elements' energies are our DFT code's too, as the chemical potentials are. The structures, the spins, the orbitals that decide which states count and the band masses are VASP's. So are r²SCAN's own gap and band edges above.", "The level (0/−1) is shallow: no deeper state of its hole was found by a search that began in PBEsol, and a hydrogen-like model with a calculated band mass of 0.44 free-electron masses binds it by roughly 0.018 eV.", "At a charge of −1, it has 4 Zr at 2.12 Å and 4 O at 2.61 Å, where O had 4 Zr at 2.18 Å and 4 O at 2.58 Å.", "These energies put the crystal 21 meV per atom above its competing phases of other formulas, which is within the functional's error, so it is taken as level with them, which narrows the chemical potentials' range or fixes them.", "N₂ and O₂ are taken as no richer than at 1000 K and 1 bar, and all else is at 0 K. With the Fermi level less than 0.74 eV below the conduction-band bottom its energy is below zero, so it would form until it had pushed the Fermi level back.", "The remaining notes are on the crystal's structure and ground state.", "At its size, the gap in r²SCAN+rVV10 is typically 20 to 40% too narrow, by our tests, and can be under half the real one."]}, "run_times": {"this_property": ["Our DFT code, r²SCAN single point, 2 runs (6 atoms): 6 s (100 k-points) and 6 s (294 k-points) on 4 vCPUs (AMD EPYC).", "Our DFT code, r²SCAN single point with band energies, 2 runs (6 atoms, 196 k-points): 7 s (bands at 17 k-points) and 11 s (bands at 123 k-points) on 4 vCPUs (AMD EPYC).", "Our DFT code, HSE06 single point with band energies (6 atoms, 128 k-points, bands at 2 k-points): 37 s on 16 vCPUs (Intel Xeon).", "Our DFT code, r²SCAN single point with band energies (6 atoms, 144 k-points, bands at 4 k-points): 7 s on 4 vCPUs (Intel Xeon).", "Our DFT code, r²SCAN DFPT Γ-point phonons, permittivity and Born charges with their ground state (6 atoms, 196 k-points, 1,176-point k-mesh for the density and further k-points of its own for the field's response): 56 s on 16 vCPUs (Intel Xeon).", "pydefect, finite-size charge corrections, 7 runs: 2 to 3 s each on 4 vCPUs, summing to 15 s.", "Our DFT code, r²SCAN+rVV10 single point, 2 runs (48 atoms, 1 k-point): 24 s (charged cell) and 25 s on 4 vCPUs (Intel Xeon).", "Our DFT code, r²SCAN+rVV10 single point with band energies (6 atoms, 144 k-points, bands at 4 k-points): 14 s on 4 vCPUs (Intel Xeon).", "Its runs, timed or not, include those on the perfect crystal, and any on an element, but not those behind its hull of competing phases."]}}